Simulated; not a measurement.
{"formula": "V3Au2", "space_group": "I4/mmm", "property": "surface energy and work function", "of": {"face": "(1 0 3)", "terminations": ["V, with V at 0.64 Å and Au at 1.15 Å beneath it as cut", "V, with Au at 0.52 Å beneath it as cut"]}, "method": {"name": "r²SCAN on a slab", "program": "dft", "known_error": "In our r²SCAN tests on four faces of Fe and Ni, work functions were 0.25 to 1.0 eV too low, and Fe's mean surface energy matched measurement; other magnets' are untested."}, "notes": ["The slab was started in the crystal's magnetic order, and no other was tried at the face.", "The surface stress is rough: in our test on one face of a metal, it went from 0.8 to 1.9 N/m with the mesh and the thickness.", "The moments are sizes, for each element's outermost atoms, however deep those lie. Each is within a sphere whose radius is about 0.4 of its atom's shortest bond, so a change in that bond at the face changes the value by that alone.", "The slab's two sides differ, so its energy and stress are their means, and any pair of numbers is in the order of the terminations.", "The slab is bare and stoichiometric. A learned potential (PET-OMat) chose its cut and starting positions, from which r²SCAN relaxed it, with its middle held. A reconstruction may have been missed, and no other thickness was tried.", "The values leave out spin–orbit coupling.", "The remaining notes are on the crystal's structure and ground state.", "r²SCAN can give a metal moments that are too large, or that the real one lacks, and can choose the wrong order."], "values": {"mean_surface_energy_J_per_m2": 1.8, "work_function_eV": [3.88, 4.1], "mean_tensile_surface_stress_averaged_over_directions_N_per_m": 1.4, "outer_atoms_move_out_from_slab_middle_A": [{"V": -0.23}, {"V": -0.2}], "moment_within_spheres_of_topmost_atoms_μB": [{"V": 1.72}, {"V": 2.04}], "their_moment_within_spheres_in_the_crystal_μB": [{"V": 0.0}, {"V": 1.48}]}, "structure": {"cell": {"a": 3.114, "c": 15.664}, "sites": [["V", "2a", 0, 0, 0], ["V", "4e", 0, 0, 0.4126], ["Au", "4e", 0, 0, 0.1897]], "relaxed_in": "r²SCAN", "starting_structure": "a calculated one from the Open Quantum Materials Database", "slab": {"atoms": 40, "thickness_A": 10.7, "surface_cell": {"a": 6.23, "b": 9.25, "gamma": 80.3}}}, "ground_state": {"method": "r²SCAN", "program": "dft", "energy_above_hull_meV_per_atom": 16, "magnetic_order": "antiferromagnetic"}, "notes_on_the_results": {"notes": ["The cut breaks 24.7 V–V (2.59 to 3.11 Å), 17.6 V–Au (2.72 to 2.97 Å) and 14.1 Au–Au (2.90 to 3.11 Å) bonds per nm², for the two new faces together.", "Another cut of this face gives 1.77 J/m²."]}, "run_times": {"this_property": ["The learned potential PET-OMat, first guess at the structure, which DFT may not use (10 atoms): 9 s on 4 vCPUs (AMD EPYC).", "The learned potential PET-OMat, screening and relaxations of candidate slabs, 3 runs (at most 96 atoms): from 72 s (1 face) to 3.0 min (14 faces) on 16 vCPUs (AMD EPYC), summing to 5.4 min.", "r²SCAN relaxation in a fixed cell, 5 runs (spin-polarised, cell with vacuum): from 88 s (20 atoms, 81 k-points, 5 steps) to 27 min (80 atoms, 18 k-points, 6 steps) on 16 vCPUs (Intel Xeon), summing to 72 min.", "r²SCAN single point, 10 runs (spin-polarised): from 58 s (20 atoms, 169 k-points, cell with vacuum) to 19 min (80 atoms, 36 k-points, cell with vacuum) on 16 vCPUs (Intel Xeon), summing to 64 min.", "Together these used 38 vCPU-hours.", "These runs were for 5 cuts of its faces together."]}}